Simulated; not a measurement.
{"formula": "TaRuRhIn", "space_group": "F-43m", "property": "optical response and colour of a metal", "method": {"name": "r²SCAN", "program": "dft", "known_error": "In our tests on 21 metals, its reflectance near 633 nm missed the measured one by 4 percentage points in the median, but by 19 to 28 in copper, TiN and AuAl₂, and in an earlier test by 38 in VN."}, "notes": ["The spectrum is that of independent particles, without local fields or spin–orbit coupling. The free electrons' damping isn't calculated, but taken as 0.1 eV. The transitions between bands are smeared by 0.1 eV, and their lifetimes, which would smooth peaks and dips, are left out.", "A reflectance is a flat surface's at normal incidence, and the colour is that of its mirror reflection in daylight. They and ε are means over polarisations. The film is free-standing and has that mean ε, and the sunlight is AM1.5G. The sphere is far smaller than the wavelength, and a value for a range is a mean over photon energy.", "These are the figures of the magnetic order that is given, and can change much with that order. The plasma energy and colour can be far off if the moments are false.", "The lowest plasmon is taken as the first energy at which ε₁ rises through zero with an ε₂ under 2, or under 5 if that zero is sharp. The strongest peak of energy loss can lie far higher. Over 8 eV ε₁ often grazes zero, so the plasmon can be many eV wide, and another zero could have counted. Its energy hasn't been tested against measurement.", "The remaining notes are on the crystal's structure and ground state.", "The magnetic orders were compared without spin–orbit coupling, which is strong on Ru and Rh, and can change which is lowest."], "caution": "The crystal's structure or ground state is in some doubt; see the notes after the results.", "structure": {"cell": {"a": 6.357}, "sites": [["Ta", "4a", 0, 0, 0], ["Ru", "4c", 0.25, 0.25, 0.25], ["Rh", "4d", 0.75, 0.75, 0.75], ["In", "4b", 0.5, 0.5, 0.5]], "relaxed_in": "r²SCAN", "starting_structure": "a calculated one from the Alexandria database"}, "values": {"unscreened_plasma_energy_of_free_electrons_eV": 2.66, "lowest_plasmon_eV": 14.72, "interband_onset_eV": null, "reflectance_percent": {"450 nm": 54, "550 nm": 48, "633 nm": 50, "650 nm": 50}, "permittivity_at_633_nm": {"ε1": 19, "ε2": 21}, "interband_ε2": {"0.5 eV": 32, "0.75 eV": 26, "1 eV": 19, "1.25 eV": 13, "1.5 eV": 17, "2 eV": 22, "3 eV": 29, "5 eV": 12}, "colour_CIELAB": {"L*": 76, "a*": 4, "b*": -5, "C*": 6}, "sunlight_absorbed_by_an_opaque_piece_percent": 50, "daylight_through_a_10_nm_film_percent": 19, "absorption_of_a_small_sphere_in_water_um2_per_um3": {"400 to 700 nm": 6.6, "700 to 1350 nm": 3.6}, "mean_interband_ε2_from_800_to_2500_nm": 20}, "ground_state": {"method": "r²SCAN", "program": "dft", "energy_above_hull_meV_per_atom": 68, "magnetic_order": "ferromagnetic"}, "notes_on_the_results": {"notes": ["The mean ε₁ first rises through zero at 0.51 eV, but with an ε₂ of 37 that is too damped to count as a plasmon. The lowest zero that is sharp, or has little loss, is the plasmon at 14.72 eV.", "Up to 8 eV, the mean ε₂ of the transitions between bands has a local peak of 33 at 2.9 eV. It is already over 1 at 0.3 eV, the lowest energy that is looked at, so no onset is given. A clear window, in which it stays under 1 just above the plasmon, is looked for only where the plasmon lies under 5 eV.", "Between 0.5 and 5 eV, a small sphere of it in water absorbs with its most prominent peak at 1.10 eV, where its cross-section for each volume is 4.1 μm² per μm³ and ε is 11 + 16i. By 5 eV that cross-section has risen further, to 43. The sphere's plasmon needs ε₁ near −3.5 and a small ε₂.", "The remaining notes are on the crystal's structure and ground state.", "DFT often gives a metal weak moments that the real one lacks, so this one's may not be real."]}, "run_times": {"this_property": ["r²SCAN single point with independent-particle optics (4 atoms, 3,456 k-points, 66 bands, k·p interpolation between the k-points, spin-polarised): 97 s on 4 vCPUs (AMD EPYC)."]}}